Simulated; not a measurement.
{"subject": "Diffusion of one Pt adatom on monolayer h-BN under 3% of biaxial tension", "series": ["Adatoms on monolayer h-BN under 3% of biaxial tension, in which the adatom changes", "Pt adatoms on monolayer h-BN, under strain, in which the biaxial strain changes"], "substrate": "The cell has B₂₅N₂₅ and one adatom, in 12.87 × 12.87 Å at 60°, and is 15.5 Å high. The sheet is free-standing, with no atom held, and its unstrained r²SCAN+rVV10 lattice constant is 2.499 Å. The clean slab was relaxed in each semilocal method, also from one random shake, which found nothing lower by over 0.02 eV.", "method": {"r²SCAN+rVV10": "Plane-wave PAW in the DFT code, with a cutoff of 570 eV (the middle of a smooth one), 2 × 2 k-points centred on Γ, Gaussian smearing of 0.01 eV extrapolated to zero, and a dipole correction. Spin is collinear, with a free moment. Each site and saddle is converged to 0.03 eV/Å on DFT's own forces, and each saddle's DFT curvature along its path is negative or nearly zero, unless a doubt says otherwise. Forces had an SCF tolerance of 1e-6 eV an atom, which is looser than the default. Each energy had the default, and the program's search for lower electronic states.", "rev-vdW-DF2": "Converged in the same way at its own lattice constant (+0.4%), with a cutoff of 510 eV. Its points began at r²SCAN+rVV10's, and it had no search of its own for other sites or paths.", "PBEsol": "Converged in the same way at its own lattice constant (+0.2%), with a cutoff of 510 eV. Its points began at r²SCAN+rVV10's, and it had no search of its own for other sites or paths.", "HSE06+D3(BJ)": "Single points on r²SCAN+rVV10's structures, at 510 eV, with the search for lower electronic states. D3 has its published weights, under which its coefficients can jump along a path, so the barriers are HSE06's without it. Only each route's highest saddle was repeated.", "search": "The learned potential PET-MAD-S v1.6.0, corrected to this case's 11 r²SCAN+rVV10 points, proposed the structures. From 6 unlike places it found 1 site and traced 1 path between sites. Exchange with the surface's atoms isn't covered. Every energy here is DFT's, but which sites a saddle joins, and the stability of each point in other directions, rest on that corrected potential.", "left_out": "The energies have no zero-point or thermal part, and no spin–orbit coupling. The cell is neutral, and the surface has no defects but those named."}, "known_errors": ["Against 87 measured barriers on flat faces, mostly of metals, r²SCAN+rVV10's median error is 26% (0.08 eV), more often too high than too low, which misses our mark of 20%. Between cases that share an adatom or a substrate and differ by over 0.1 eV, it has the right order in 169 of 186 pairs, with a mean error of 47% of the mean difference. The measurements have errors too, and those of different laboratories sometimes differ severalfold. Only 9 of them aren't on metals (Ge(001), Si(001), TiO2(110), graphene), and there the median error is 31% (0.09 eV), or 26% in PBEsol.", "Against 26 measured adsorption energies of metal atoms, nearly all on metals, r²SCAN+rVV10's median error is 26% (0.53 eV; always guessing the measured median gives 15%), and it binds too strongly in 21. That misses our mark of 10%.", "A harder search from other starts, begun on another potential, was made for 10 random cases of this sort. It changed 1 of 8 barriers by over 0.03 eV (+0.03 eV), and 1 more had a value in only one of the searches. Rearranged structures are only met by chance, and it met one over 0.1 eV below the usual search's lowest in none of those cases. In one its lowest site was 0.4 eV (15%) higher.", "In 5 random cases on sheets, a wider cell changed barriers by a mean of 0.01 eV (2% of their mean size) and at most 0.02 eV, and adsorption energies by a mean of 0.03 eV (1% of their mean size) and at most 0.08 eV. In 1 case the larger cell gave no barrier."], "meanings": "An adsorption energy is from the clean slab and the free atom, and is negative where the atom binds. A barrier for hopping is the highest saddle on the lowest route that was found from the adatom's lowest site to a copy of it, less that site's energy. A structure counts as rearranged, and not as a site, if an atom of the slab has left its place, or if the adatom lies over 2 Å below where it would touch the slab from above (by covalent radii).", "energies_eV": {"barrier for hopping, in the easiest direction": {"r²SCAN+rVV10": 0.715, "rev-vdW-DF2": 0.765, "PBEsol": 0.826, "HSE06": 0.727}, "adsorption energy": {"r²SCAN+rVV10": -1.925, "rev-vdW-DF2": -2.015, "PBEsol": -2.345, "HSE06+D3(BJ)": -1.69}}, "agreement_between_methods": ["The barrier for hopping spans 0.111 eV among these 4 methods, or 15% of their mean size.", "The adsorption energy spans 0.655 eV among these 4 methods, or 33% of their mean size.", "They agree on the sign of each energy that more than one of them gives."], "rates_per_second": {"about": "At 25, 100, 250 and 400 °C, for crossing one copy of that saddle from the site that its barrier counts from, by transition-state theory with no tunnelling or recrossing. Every method takes r²SCAN+rVV10's prefactors, which treat the adatom alone, on a held slab, as a quantum harmonic oscillator. The prefactors haven't been checked against measurements, and an error of 0.1 eV in a barrier changes a rate 49-fold at 25 °C and 5.6-fold at 400 °C.", "hopping, in the easiest direction": {"prefactor": "1.7e12, 1.7e12, 1.7e12, 1.7e12 (from vibrations of 1.3, 1.3 and 5.0 THz at the site, and 1.4 and 3.6 THz across the saddle)", "r²SCAN+rVV10": "1.4e0, 3.7e2, 2.2e5, 7.4e6", "rev-vdW-DF2": "2.0e-1, 7.9e1, 7.2e4, 3.1e6", "PBEsol": "1.9e-2, 1.2e1, 1.9e4, 1.1e6", "HSE06": "8.7e-1, 2.6e2, 1.7e5, 6.1e6", "fastest_over_slowest": "75, 32, 12, 6.8"}}, "routes_in_r²SCAN+rVV10": {"barrier for hopping, in the easiest direction": "Routes of this height span the whole plane. On the corrected potential one of them has 1 move, of 2.6 Å, and advances by (-2.6, 0.0) Å."}, "sites_and_saddles_in_r²SCAN+rVV10": {"lowest site": {"place": "the site above N", "nearest_neighbours_A": "1 N at 1.99, 2 B at 2.44, 1 B at 2.45", "height_over_the_clean_slab's_outermost_atom_A": 1.99, "most_displaced_atom_of_the_slab": "B, by 0.10 Å", "adatom's_Bader_charge_e": -0.09, "adatom's_Hirshfeld_moment_muB": 0.0, "highest_filled_and_lowest_empty_level_at_the_sampled_k_points_from_the_vacuum_eV": {"r²SCAN+rVV10": [-5.48, -3.29], "HSE06+D3(BJ)": [-5.82, -2.84]}, "atoms_around_the_adatom_A": "Pt 0.00 0.00 0.00; N -0.01 -0.01 -1.99; B -0.01 1.52 -1.90; B 1.32 -0.77 -1.90; B -1.33 -0.77 -1.91; N 1.29 2.24 -1.98; N 2.59 0.00 -1.98; N -1.30 2.24 -1.98; N 1.29 -2.25 -1.98; N -2.60 0.00 -1.99; N -1.30 -2.25 -1.99; B 2.58 1.49 -1.99; B -2.59 1.49 -1.99; B -0.01 -2.99 -1.99"}, "saddle of the hop": {"energy_over_the_lowest_site_eV": 0.715, "place": "0.7 Å from a hexagon's centre", "nearest_neighbours_A": "1 B at 2.13", "height_over_the_clean_slab's_outermost_atom_A": 2.07, "most_displaced_atom_of_the_slab": "B, by 0.11 Å", "adatom's_Bader_charge_e": -0.1, "adatom's_Hirshfeld_moment_muB": 0.0, "highest_filled_and_lowest_empty_level_at_the_sampled_k_points_from_the_vacuum_eV": {"r²SCAN+rVV10": [-5.19, -3.68], "HSE06+D3(BJ)": [-5.41, -3.16]}, "adatom's_rough_share_of_the_motion_along_the_path": 0.71, "atoms_around_the_adatom_A": "Pt 0.00 0.00 0.00; B -0.01 -0.80 -1.97; N 1.29 -0.02 -2.04; N -1.32 -0.02 -2.04; B 1.28 1.48 -2.06; B -1.30 1.48 -2.06; N -0.01 2.22 -2.13; N -0.01 -2.28 -2.11; B 2.58 -0.77 -2.04; B -2.61 -0.77 -2.04; B 1.27 -3.01 -2.09; B -1.30 -3.01 -2.09; N 2.56 2.21 -2.07; N -2.59 2.21 -2.07; N 2.56 -2.26 -2.07; N -2.59 -2.26 -2.07"}}, "clean_surface": {"band_edges_on_a_Γ_centred_3x3_mesh_from_the_vacuum_eV": {"r²SCAN+rVV10": [-6.15, -1.03], "HSE06+D3(BJ)": [-6.68, -0.94]}, "the_same_at_the_k_points_of_the_adatom's_runs,_which_can_miss_the_edges": {"r²SCAN+rVV10": [-6.32, -0.93], "HSE06+D3(BJ)": [-6.86, -0.94]}}, "free_atom": {"moment_muB": {"r²SCAN+rVV10": 2.0, "rev-vdW-DF2": 2.0, "PBEsol": 2.0, "HSE06+D3(BJ)": 2.0}, "has_fractional_occupations_in": ["rev-vdW-DF2", "PBEsol"]}, "run_times": ["r²SCAN+rVV10 scan of a sheet's lattice constant in the DFT code (2 atoms): 7 s on 8 vCPUs (AMD EPYC).", "r²SCAN+rVV10 relaxation of a clean slab (50 atoms): 43 s on 16 vCPUs (AMD EPYC).", "search for sites and paths on the learned potential PET-MAD-S v1.6.0 (51 atoms): 64 s on 8 vCPUs (AMD EPYC).", "r²SCAN+rVV10 single points that steer the search in the DFT code, 3 runs (51 atoms): 15 to 23 s each on one H100.", "search for sites and paths on the learned potential PET-MAD-S v1.6.0, corrected to the DFT points so far, 2 runs (51 atoms): 108 to 191 s each on 8 vCPUs (Intel Xeon).", "r²SCAN+rVV10 points that settle a minimum, and its search for lower states, in the DFT code (51 atoms): 55 s on one H100.", "r²SCAN+rVV10 points that settle a saddle, and its search for lower states, in the DFT code (51 atoms): 37 s on one H100.", "r²SCAN+rVV10 single point of a clean slab, with the search for lower states, in the DFT code (50 atoms): 10 s on one H100.", "r²SCAN+rVV10 states of a free atom in the DFT code (1 atoms): 323 s on 8 vCPUs (AMD EPYC).", "r²SCAN+rVV10 single point of a clean slab, for its band edges, in the DFT code (50 atoms): 9 s on 32 vCPUs (Intel Xeon).", "r²SCAN+rVV10 single points for the adatom's vibrations in the DFT code, 2 runs (51 atoms): 15 to 20 s each on one H100.", "rev-vdW-DF2 scan of a sheet's lattice constant in the DFT code (2 atoms): 8 s on 8 vCPUs (AMD EPYC).", "rev-vdW-DF2 relaxation of a clean slab, 2 runs (50 atoms): 9 to 13 s each on one H100.", "rev-vdW-DF2 single point of a clean slab, with the search for lower states, in the DFT code (50 atoms): 10 s on one H100.", "rev-vdW-DF2 states of a free atom in the DFT code (1 atoms): 52 s on 8 vCPUs (AMD EPYC).", "rev-vdW-DF2 points that settle a minimum, and its search for lower states, in the DFT code (51 atoms): 27 s on one H100.", "rev-vdW-DF2 points that settle a saddle, and its search for lower states, in the DFT code (51 atoms): 30 s on one H100.", "PBEsol scan of a sheet's lattice constant in the DFT code (2 atoms): 7 s on 8 vCPUs (AMD EPYC).", "PBEsol relaxation of a clean slab, 2 runs (50 atoms): 8 to 12 s each on one H100.", "PBEsol single point of a clean slab, with the search for lower states, in the DFT code (50 atoms): 9 s on one H100.", "PBEsol states of a free atom in the DFT code (1 atoms): 22 s on 8 vCPUs (AMD EPYC).", "PBEsol points that settle a minimum, and its search for lower states, in the DFT code (51 atoms): 28 s on one H100.", "PBEsol points that settle a saddle, and its search for lower states, in the DFT code (51 atoms): 35 s on one H100.", "HSE06+D3(BJ) single point of a clean slab, with the search for lower states, in the DFT code (50 atoms): 18 s on one H100.", "HSE06+D3(BJ) states of a free atom in the DFT code (1 atoms): 70 s on 8 vCPUs (AMD EPYC).", "HSE06+D3(BJ) single point of a clean slab, for its band edges, in the DFT code (50 atoms): 9 s on one H100.", "HSE06+D3(BJ) single points, with the search for lower states, in the DFT code (51 atoms): 39 s on one H100."]}